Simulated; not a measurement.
{"formula": "Ag3VO4", "space_group": "C2/c", "property": "relaxed structure and ground state", "method": {"name": "PBE+U (U = 2.4 eV on V)", "program": "dft", "in_general": "The crystal is relaxed with density functional theory in a plane-wave PAW code, using PBE+U, with spin. That is PBE, a GGA functional, with Dudarev's U of 2.4 eV on V, 2.8 eV on Cr, 3.9 eV on Mn, 3.5 eV on Fe, 3.32 eV on Co, 6.2 eV on Ni, 4.38 eV on Mo and 6.2 eV on W. DFT starts from a learned potential's guess (PET-MAD or PET-OMat) where that lies near the starting structure, and from the starting structure too where the guess goes far. A few collinear magnetic orders are tried wherever a moment survives, and the relaxation keeps the starting symmetry unless such an order, or an order of the orbitals, lowers it. All this is at 0 K, for perfectly ordered crystals, without zero-point energy, spin–orbit coupling or long-range dispersion forces. Each U acts on the metal's d orbitals, made orthogonal to its neighbours' orbitals. The values are those that Wang et al. use (2021, Sci. Rep. 11, 15496), but we refitted V's, Cr's and Fe's to measured enthalpies, since theirs act on other orbitals and are too strong on these. With a U the d electrons can settle in several states. So where a magnetic ion's electrons have a choice of orbitals, or a magnet has little or no gap, the DFT code searches for the lowest state within the cell. Where its orbitals have less symmetry than the crystal, the atoms are free to follow.", "caveats": ["The reference energies of O₂, F₂, Cl₂ and each metal with a U, and most values of U, were fitted to measured formation enthalpies, which may have included this crystal's."]}, "values": {"volume_Å3_per_atom": 15.4, "density_g_per_cm3": 5.91, "formation_energy_eV_per_atom": -1.226, "band_gap_eV": 0.99, "least_direct_gap_eV": 1.3, "magnetic_order": "none"}, "structure": {"cell": {"a": 10.504, "b": 5.132, "c": 10.206, "beta": 116.43}, "sites": [["Ag", "4a", 0, 0, 0], ["Ag", "8f", 0.244, 0.4578, 0.0981], ["V", "4e", 0, 0.5622, 0.25], ["O", "8f", 0.0986, 0.3625, 0.3952], ["O", "8f", 0.1127, 0.2421, 0.7039]], "relaxed_in": "PBE+U (U = 2.4 eV on V)", "starting_structure": "a measured one from the Crystallography Open Database", "before_relaxation": {"space_group": "C2/c", "cell": {"a": 10.177, "b": 4.979, "c": 10.215, "beta": 115.69}, "sites": [["Ag", "4a", 0, 0, 0], ["Ag", "8f", 0.2398, 0.4592, 0.0977], ["V", "4e", 0, 0.5362, 0.25], ["O", "8f", 0.0936, 0.3343, 0.3973], ["O", "8f", 0.1185, 0.2639, 0.7107]]}}, "measured": ["Measured at 100 K: a = 10.177 Å, b = 4.979 Å, c = 10.215 Å and β = 115.69° (Cloet et al., Chemistry of Materials, 2012; COD 4001677). The relaxed volume is 5.6% larger. In the measured cell, the relaxed fractional coordinates put every atom within 0.16 Å of its measured place."], "notes_on_the_results": {"notes": ["Relaxed Ag₃VO₄: space group C2/c, 16 atoms in the primitive cell, 15.40 Å³ per atom, 5.91 g/cm³", "Neighbours: Ag1 has 4 O (2 at 2.25 and 2 at 2.58 Å, the nearest two 180° apart) [AgO₄ square, uneven bonds, angles 81 to 99°]. Ag2 has 4 O (2 at 2.16 to 2.17 and 2 at 2.60 to 2.64 Å, the nearest two 177° apart) and 1 Ag at 2.97 Å [AgO₄, with angles of 82, 88, 100 and 177°]. V has 4 O (2 at 1.72 and 2 at 1.77 Å) [VO₄ tetrahedron]. O1 has 1 V at 1.72 Å and 3 Ag (1 at 2.16, 1 at 2.58 and 1 at 2.64 Å). O2 has 1 V at 1.77 Å and 3 Ag (1 at 2.17, 1 at 2.25 and 1 at 2.60 Å). The shortest Ag–V distance is 3.17 Å.", "Formation energy: −1.226 eV per atom, from fcc Ag (space group Fm-3m), V's fitted energy and O₂'s fitted energy.", "Magnetism: no moments. No lower state came from starting with parallel or opposed spins.", "Occupations of the d shells' natural orbitals, out of 1 for each spin, with U = 2.4 eV on V: V, 0.35 × 2, 0.34, 0.31, 0.30 in both spins.", "Band gap (PBE+U): 0.99 eV, indirect, from a point near k = (0, 0.55, 0) to Γ. The least direct gap is 1.30 eV, at a point near k = (0, 0.33, 0). Here k is in the reciprocal axes of the conventional cell."]}, "run_times": {"this_calculation": ["PBE+U single point, 4 runs (16 atoms): from 6 s (30 k-points, light settings) to 29 s (192 k-points) on 4 vCPUs (Intel Xeon), summing to 65 s.", "PBE+U relaxation (16 atoms, 50 k-points, 8 steps): 25 s on 4 vCPUs (Intel Xeon).", "PBE+U single point with band energies, 3 runs (16 atoms, 192 k-points): from 7 s (bands at 40 k-points) to 11 s (bands at 154 k-points) on 16 vCPUs, summing to 27 s.", "Together these used 13 vCPU-minutes."]}}